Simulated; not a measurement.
{"formula": "SrCa2PuSe4", "space_group": "P2/m", "property": "magnetic ground state among collinear orders", "method": {"name": "r²SCAN+rVV10", "program": "dft", "known_error": "On compounds of Ce, Yb and the actinides in our tests, it told rightly whether a magnet has a net moment or is an antiferromagnet in 29 of 41, and gave moments to 30 of 43 that have no magnetic order."}, "notes": ["The moments are spins alone, and a site's is that within a sphere whose radius is about 0.4 of its atom's shortest bond.", "A label such as Se1 counts that element's sites, in the structure's order.", "The values with spin–orbit coupling rest on a further run, with no atom moved and the spins started along c. All the others leave it out. A small change in an actinide's spin doesn't show that the coupling matters little.", "The polarisation is averaged over about 0.1 eV.", "A partly filled 5f shell has several states in r²SCAN, and a calculation can end in one that is up to 0.1 eV per atom above the lowest, with another gap and another ranking of the magnetic orders. In our tests, r²SCAN's volumes for metals with moments on plutonium ran from 6% too small to 10% too large.", "The moments on plutonium are the spins alone, without the orbital moment, which opposes the spin and is usually as large or larger. The real moments on plutonium, and their order, may be quite different, and in many such metals they vanish. With five 5f electrons plutonium's real moment is about 1 μB at most, and with six it is zero, so a larger spin here doesn't mean a larger real moment.", "r²SCAN+rVV10 can give a metal moments that are too large, or that the real one lacks, and can choose the wrong order."], "caution": "Some of these results are doubtful; see the notes after them.", "structure": {"cell": {"a": 7.359, "b": 4.226, "c": 7.372, "beta": 109.41}, "sites": [["Sr", "1a", 0, 0, 0], ["Ca", "1e", 0.5, 0.5, 0], ["Ca", "1g", 0.5, 0, 0.5], ["Pu", "1f", 0, 0.5, 0.5], ["Se", "2m", 0.2564, 0, 0.7476], ["Se", "2n", 0.2606, 0.5, 0.2579]], "relaxed_in": "r²SCAN+rVV10", "starting_structure": "a calculated one from the Alexandria database"}, "values": {"magnetic_order": "ferromagnetic", "kind_of_order_is_decided_in_this_method": true, "net_moment_μB_per_formula_unit": 5.96, "magnetisation_T": 0.32, "site_moments_μB": {"Pu": 5.29, "Se1": -0.03}, "spin_polarisation_at_fermi_level_percent": 69, "with_spin_orbit": {"sizes_of_spin_moments_μB": {"Pu": 5.09}, "net_spin_moment_μB_per_formula_unit": 5.8}, "without_it_on_the_same_k_points": {"sizes_of_spin_moments_μB": {"Pu": 5.29}, "net_spin_moment_μB_per_formula_unit": 5.94}, "list_of_orders": [{"order": "parallel spins", "energy_meV_per_magnetic_atom": 0}, {"order": "spins opposed in none of the Pu–Pu pairs at 4.23 Å and all at 7.37 Å", "energy_meV_per_magnetic_atom": 2.2}, {"order": "spins opposed in none of the Pu–Pu pairs at 4.23 Å and half at 7.37 Å", "energy_meV_per_magnetic_atom": 4.0}, {"order": "spins opposed in half of the Pu–Pu pairs at 4.23 Å and half at 7.37 Å", "energy_meV_per_magnetic_atom": 58}, {"order": "spins opposed in all of the Pu–Pu pairs at 4.23 Å and none at 7.37 Å", "energy_meV_per_magnetic_atom": 99}]}, "ground_state": {"method": "r²SCAN+rVV10", "program": "dft", "energy_above_hull_meV_per_atom": 46}, "notes_on_the_results": {"notes": ["By their coarse meshes of k-points, the list's energies can be several meV off.", "This is the lowest state found from nine collinear starts. The list's distances and energies, per Pu, are from rougher runs with fewer k-points, on the structure relaxed from parallel spins. With the full k-points, and relaxed only where that promised a gain, the best other state lies 6.3 meV per Pu higher. The list leaves out further states, from +99 up.", "It isn't a half-metal: the minority spin has a gap of 2.47 eV, but the Fermi level lies 0.20 eV above it. DFT can miss strong correlation in the 5f bands of plutonium, so the real states at the Fermi level may be quite different.", "Spin–orbit coupling takes the ground state's density of states at the Fermi level from 0.26 to 0.55 per eV per atom. So large a change may come from a sharp peak, and is then unreliable."]}}